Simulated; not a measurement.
{"formula": "SrIr4Si2", "space_group": "P4_2/mnm", "property": "plasma frequency and Fermi velocity", "method": {"name": "r²SCAN", "program": "The DFT code and BoltzTraP2 26.3.1", "known_error": "In our tests on 28 metals, its plasma frequencies missed the measured ones by 13% in the median and were mostly too high, most of all in the magnets Fe and FeSn, at 1.7 and 2.6 times the measured."}, "notes": ["BoltzTraP2 interpolated the bands from 616 irreducible k-points. The sums over the Fermi surface are at 300 K, without spin–orbit coupling. The plasma frequency is Drude's, unscreened. All electrons are taken to have one mean free path λ, which isn't calculated. Correlations that make electrons heavier are left out."], "structure": {"cell": {"a": 7.686, "c": 3.835}, "sites": [["Sr", "2a", 0, 0, 0], ["Ir", "8i", 0.1593, 0.5764, 0], ["Si", "4f", 0.2729, 0.2729, 0]], "relaxed_in": "r²SCAN", "starting_structure": "a calculated one from the Alexandria database"}, "values": {"plasma_frequency_eV": 3.22, "rms_fermi_velocity_1e5_m_per_s": 4.13, "resistivity_times_mean_free_path_1e-16_ohm_m2": 21.3, "lowest_plasma_frequency_eV": 2.88, "highest_plasma_frequency_eV": 3.82, "resistivity_times_mean_free_path_along_best_axis_1e-16_ohm_m2": 15.0, "resistivity_times_mean_free_path_along_worst_axis_1e-16_ohm_m2": 26.8}, "ground_state": {"method": "r²SCAN", "program": "dft", "energy_above_hull_meV_per_atom": 83, "magnetic_order": "none"}, "notes_on_the_results": {"notes": ["The plasma frequency is 2.88 eV in the ab plane and 3.82 along c, with a root mean square of 3.22. On their own k-mesh, these sums have 0.38 states per eV and atom at the Fermi level.", "The resistivity times λ is 26.8 × 10⁻¹⁶ Ω m² in the ab plane and 15.0 along c, with a harmonic mean of 21.3."]}, "run_times": {"this_property": ["r²SCAN single point with band energies (14 atoms, 192 k-points, bands at 48 k-points): 32 s on 4 vCPUs (Intel Xeon).", "r²SCAN single point with band energies, 6 runs (14 atoms, 192 k-points): from 15 s (bands at 320 k-points) to 31 s (bands at 616 k-points) on 16 vCPUs, summing to 2.2 min.", "BoltzTraP2, band interpolation and Boltzmann transport, 4 runs (14 atoms, 10 bands): from 4 s (105 irreducible k-points) to 7 s (616 irreducible k-points) on 4 vCPUs (AMD EPYC), summing to 21 s.", "Together these used 38 vCPU-minutes."]}}